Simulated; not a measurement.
{"film": "amorphous SnO₂", "gas": "CH₃OH", "bond": "Sn–O", "reaction": "Sn–O + CH₃OH → Sn–OCH₃ + H–O", "method": "Plane-wave PAW DFT in VASP 6.6.1, at Γ, in fixed periodic cells with one molecule and no spin. The learned potential PET-MAD, with D3(BJ), proposed paths from each bond's roomiest sides, chose the bonds that DFT repeats, and chose the optimiser's steps. r²SCAN+rVV10 converged every minimum and saddle on its own forces at 400 eV, and relaxed down both sides of each saddle. Vibrations, and the energies that an outcome or a doubt quotes, are also at those settings. The other energies are single points at those structures, at 600 eV and with harder PAW datasets for most non-metals, in r²SCAN+rVV10, r²SCAN, rev-vdW-DF2 and PBE0-D3(BJ), of which the last three may prefer other structures. The top and the products were also tried as a triplet and with opposed spins, in r²SCAN+rVV10.", "cells": "The film is modelled by 6 periodic cells, with no surface, which were chosen from 8 for a low energy and a wide gap. First the learned potential PET-MAD-S 1.6 quenched them from the melt at a median of about 60 K/ps, with springs to keep hot anions from pairing. r²SCAN, in an earlier build of our DFT code, then aged each by keeping whichever of over 100 local disturbances lowered it, and r²SCAN+rVV10 relaxed it to zero stress. This record uses 3 of them, with their atoms relaxed again in VASP.", "atoms_in_a_cell": {"O": 70, "Sn": 35}, "check_against_measurements": "These reactions missed our check against the literature, which is thin, and covers only H₂O and H₂ at Si–O, Ge–O, Si–Si and Si–N. With zero-point energies, r²SCAN+rVV10's lowest energies of reaction were 0.5 to 1.6 eV under four measured enthalpies, in silica, a sodium silicate and amorphous silicon, with one sign right. That mean error of 1.1 eV, or 530% of their size, misses both our first mark of 35% and the looser 0.3 eV that replaced it. Looking afterwards, we found each measured value between our lowest and typical ones, so these quickly made cells' most strained bonds are probably weaker than those that such measurements see. Only two of three measured orders were right, as H₂ came out harder to free from silicon than from its nitride. Two barriers met their mark of 25% on average, which says little: H₂'s release from silicon was 36% too high, and SiO₂'s typical barrier for H₂O matched a value that a model only extrapolates from the growth of cracks.", "known_errors": "In 14 such reactions of small molecules, all four functionals put the top too low against CCSD(T), by 0.16 to 0.23 eV on average (12 to 18%). So their agreement doesn't bound the error, and a rate may be 10³ to 10⁴ times too high at 25 °C, though tunnelling would raise the true one. Their energies of reaction were 0.03 to 0.05 eV off (4 to 8%). At 26 bonds in films, none of them a sulphide or selenide, our second DFT code agreed in r²SCAN+rVV10 to about 0.01 eV (1 to 2%). So did a 2×2×2 mesh, but for In₂O₃ and silicon's Si–Si, where it was 0.05 to 0.08 eV higher (3 to 13%). The search can miss the molecule's lowest pose near a bond, which leaves a barrier too low. The rest is by the learned potential. In a cell twice as wide, tops moved by 0.05 eV on average (3%) and products by 0.08 eV (13%), mostly down. The choice of random bonds leaves a typical value unsure by about 0.2 eV (11% of a top, and 27% of an energy of reaction), and a lowest value depends on these cells' few most strained bonds. The search is less sure in a film with a metal. In three of six such cases, twice the effort found a top or products 0.3 to 0.4 eV lower (about half the lowest values' mean size). It moved medians by up to 0.4 eV (45% of their mean size) for H₂O, and by up to 1.9 eV (160%) for HBr in Al₂O₃, so a large molecule's typical values in a dense film mean little.", "definitions": "The molecule H–Y splits across one of the film's bonds M–X, to give M–Y and X–H. Here M is Sn, X is O, and Y is the molecule's O. At a metal, Y usually ends among several cations, of which M is only one and needn't be the nearest, so a film's different bonds can give much the same products. Energies over the free gas include the strain of making room in a cell of fixed volume, which a surface would spare, and which can outweigh the bonds' own energies in a dense film or for a large molecule. The molecule reacts alone, inside the film. A second molecule, a surface, a charge or a radical can lower the barrier greatly. Other reactions, as where H goes to an atom that isn't bonded to M, weren't searched, and may be easier or end lower. These products too may lie lower once they have moved further apart. The top is the path's highest saddle, and the barrier counts from the lowest minimum found before it, which is usually the intact molecule near the bond or bound to M. Its way through the film to that minimum isn't included, and may be the slower step. The potential also proposed other forms of the molecule and of the products near the path's two ends, and the ways between those and the path weren't followed. The energy of reaction is that of the products' lowest form found. Where the film relaxed lower once the gas was taken away, energies count from that. Rates are for one bond, by harmonic transition-state theory, with no tunnelling or back reaction. Only the molecule, M, X and X's own H vibrate, none more softly than 60 cm⁻¹. A prefactor goes with the barrier as given, and so holds the zero-point term. The rate at 1 bar is the rate once there times the chance that a molecule is there, in equilibrium with an ideal gas, and free energies have each gas at 1 bar. The film needn't last at these temperatures.", "search": "The cells have 619 such bonds. The potential searched 24 at random, and 24 more whose tops or products were their cell's lowest in a quicker look at the rest. At the random ones it found the molecule falling apart once it was put there at 5, the molecule splitting at another bond first at 5, a saddle at 5, no path at 4, products that didn't last at 3 and other bonds reacting too or instead at 2. Those counts aren't DFT's.", "summary_eV": {"the lowest top over the free gas": {"r²SCAN+rVV10": 1.08, "r²SCAN": 1.66, "rev-vdW-DF2": 1.33, "PBE0-D3(BJ)": 1.22, "note": "Of the 6 bonds studied, the molecule falls apart with no barrier once it's put there at 1 and falls apart from a start with the bond already open at 2. The lowest start from which it falls apart lies about 3.8 eV over the free gas, in r²SCAN+rVV10. By the potential, the molecule splits at another bond first at 5 of 24 random bonds, so it may have easier ways to react. M and X stay bonded."}, "the barrier at the bond with the lowest top": {"r²SCAN+rVV10": 0.64, "r²SCAN": 0.66, "rev-vdW-DF2": 0.45, "PBE0-D3(BJ)": 0.77, "note": "Of the 6 bonds studied, the molecule falls apart with no barrier once it's put there at 1 and falls apart from a start with the bond already open at 2. By the potential, the molecule splits at another bond first at 5 of 24 random bonds, so it may have easier ways to react. M and X stay bonded."}, "the lowest energy of reaction": {"r²SCAN+rVV10": 0.19, "r²SCAN": 0.76, "rev-vdW-DF2": 0.65, "PBE0-D3(BJ)": 0.2}, "a typical top over the free gas": {"note": "Of the 3 typical bonds studied, the molecule falls apart with no barrier once it's put there at 1 and falls apart from a start with the bond already open at 2."}, "a typical barrier": {"note": "None is given at a metal, where it would mostly measure dragging a bound molecule from another cation to a crowded bond."}, "a typical energy of reaction": {"r²SCAN+rVV10": 2.85, "r²SCAN": 3.41, "rev-vdW-DF2": 3.33, "PBE0-D3(BJ)": 2.79, "note": "It's over 3 bonds. The potential found a path of this reaction's own at only 10 of 24 random bonds. M and X stay bonded at 1 of them. A doubt at one of them: With the gas taken from the path's start, the film relaxes to a form 1.48 eV over its first, so energies over the bare film may be too high by as much. A doubt at one of them: With the gas taken from the path's start, the film relaxes to a form 1.63 eV over its first, so energies over the bare film may be too high by as much."}}, "methods_agree_on": {"the sign of the lowest energy of reaction": true, "the sign of a typical energy of reaction": true, "the order of the bonds' tops": false, "the order of their energies of reaction": false}, "bonds": [{"cell": 1, "atoms_M_and_X": [86, 1], "chosen_for": "low products", "no_result": "r²SCAN+rVV10 gave no result here. The search hadn't ended after 82 DFT calculations."}, {"cell": 1, "atoms_M_and_X": [93, 17], "chosen_for": "being typical", "outcome": "Once put beside the bond, the molecule falls apart with no barrier. It was let go from a structure that the potential had relaxed with the molecule held together, which is no minimum, and which r²SCAN+rVV10 at 400 eV puts about 3.8 eV over the free gas. M and X stay bonded in the products.", "over_the_free_gas_and_the_bare_film_eV": {"products": {"r²SCAN+rVV10": 1.77, "r²SCAN": 2.32, "rev-vdW-DF2": 2.41, "PBE0-D3(BJ)": 1.68}}, "r²SCAN+rVV10": {"zero-point_energies_to_add_eV": {"products": 0.13}, "bare_film": {"M's_neighbours_Å": "O 2.05, O 2.05, O 2.06, O 2.08, O 2.13, O 2.25", "X's_neighbours_Å": "Sn 2.11, Sn 2.13, Sn 2.13", "angles_at_X_from_M_degrees": [99, 105], "distances_Å": {"M–X": 2.13}, "Bader_charges": {"M": 2.52, "X": -1.26}, "gap_at_Γ_eV": {"r²SCAN+rVV10": 1.26, "PBE0-D3(BJ)": 3.08}}, "products": {"distances_Å": {"M–X": 2.1, "M–Y": 2.31, "Y–H": 2.1, "X–H": 0.98}, "Bader_charges": {"M": 2.56, "X": -1.27, "Y": -1.23, "H": 0.66}, "Y's_neighbours_Å": "C 1.38, Sn 2.05, Sn 2.31", "other_bonds_changed": {"made": {"O–Sn": 9, "Sn–O(Y)": 1}, "parted": {"O(X)–Sn": 1, "O–Sn": 9}}, "gap_at_Γ_eV": {"r²SCAN+rVV10": 1.09, "PBE0-D3(BJ)": 2.92}}, "atoms_about_M_in_the_products_Å": "Sn(M) 0.00 0.00 0.00; O 1.31 0.35 1.55; O -1.30 1.13 -1.17; O(X) -1.12 0.28 1.75; O 0.89 -0.79 -1.75; O 0.23 -2.11 0.47; O 0.96 1.95 -0.55; O(Y) -2.09 -0.94 -0.22; H(H) -1.89 -0.31 1.77; C -2.18 -2.31 -0.39; H -1.49 -2.67 -1.13; H -1.64 -2.80 0.44; Sn -2.75 0.00 -1.92; Sn 0.23 0.37 3.38; O -1.47 -1.21 -2.89; O -1.18 3.11 1.05; O -0.88 -2.36 2.73; H -3.19 -2.65 -0.58; O -1.53 1.59 3.84; O -3.65 -1.81 2.31; O -4.04 1.48 2.23", "rates": {"25 °C": {"free_energy_of_reaction_eV": 2.47}, "400 °C": {"free_energy_of_reaction_eV": 3.23}, "900 °C": {"free_energy_of_reaction_eV": 4.2}}}, "doubts": ["Some of these results are doubtful; see the notes after them."], "notes_on_the_results": {"doubts": ["With the gas taken from the path's start, the film relaxes to a form 1.48 eV over its first, so energies over the bare film may be too high by as much."]}}, {"cell": 1, "atoms_M_and_X": [102, 66], "chosen_for": "a low top", "outcome": "The path has one saddle. M and X stay bonded in the products.", "over_the_free_gas_and_the_bare_film_eV": {"before the top": {"r²SCAN+rVV10": 0.72, "r²SCAN": 1.27, "rev-vdW-DF2": 1.42, "PBE0-D3(BJ)": 0.56}, "top": {"r²SCAN+rVV10": 1.33, "r²SCAN": 1.88, "rev-vdW-DF2": 2.0, "PBE0-D3(BJ)": 1.18}, "products": {"r²SCAN+rVV10": 0.61, "r²SCAN": 1.16, "rev-vdW-DF2": 1.29, "PBE0-D3(BJ)": 0.45}}, "barrier_eV": {"r²SCAN+rVV10": 0.61, "r²SCAN": 0.6, "rev-vdW-DF2": 0.58, "PBE0-D3(BJ)": 0.62}, "r²SCAN+rVV10": {"zero-point_energies_to_add_eV": {"before the top": 0.19, "top": 0.05, "products": 0.17}, "top's_imaginary_wavenumber_with_the_rest_of_the_film_held_per_cm": 838, "bare_film": {"M's_neighbours_Å": "O 1.93, O 2.04, O 2.05, O 2.08, O 2.08", "X's_neighbours_Å": "Sn 1.93, Sn 2.04", "angles_at_X_from_M_degrees": [141], "distances_Å": {"M–X": 1.93}, "Bader_charges": {"M": 2.5, "X": -1.24}, "gap_at_Γ_eV": {"r²SCAN+rVV10": 1.26, "PBE0-D3(BJ)": 3.08}}, "before the top": {"distances_Å": {"M–X": 2.02, "M–Y": 2.28, "Y–H": 1.0, "X–H": 2.18}, "Bader_charges": {"M": 2.55, "X": -1.26, "Y": -1.22, "H": 0.67}, "Y's_neighbours_Å": "H 1.00, C 1.47, Sn 2.28, Sn 2.56", "other_bonds_changed": {"made": {"O(X)–Sn": 1}}, "gap_at_Γ_eV": {"r²SCAN+rVV10": 1.44, "PBE0-D3(BJ)": 3.27}}, "top": {"distances_Å": {"M–X": 2.24, "M–Y": 2.14, "Y–H": 1.23, "X–H": 1.2}, "Bader_charges": {"M": 2.55, "X": -1.31, "Y": -1.18, "H": 0.63}, "other_bonds_changed": {"made": {"O(X)–Sn": 1}}, "gap_at_Γ_eV": {"r²SCAN+rVV10": 1.48, "PBE0-D3(BJ)": 3.29}}, "products": {"distances_Å": {"M–X": 2.19, "M–Y": 2.02, "Y–H": 2.6, "X–H": 1.0}, "Bader_charges": {"M": 2.56, "X": -1.31, "Y": -1.21, "H": 0.65}, "Y's_neighbours_Å": "C 1.43, Sn 2.02, Sn 2.47", "other_bonds_changed": {"made": {"O(X)–Sn": 1}}, "gap_at_Γ_eV": {"r²SCAN+rVV10": 1.35, "PBE0-D3(BJ)": 3.15}}, "atoms_about_M_at_the_top_Å": "Sn(M) 0.00 0.00 0.00; O 0.18 -1.95 0.42; O -0.63 0.43 1.90; O -0.59 -0.65 -1.85; O -1.43 1.39 -0.59; O(Y) 2.13 0.07 0.18; H(H) 1.74 1.09 0.73; O(X) 0.92 1.96 0.58; O -2.45 -0.90 0.17; H 1.96 1.58 -1.27; C 2.58 0.71 -1.04; H 2.46 0.03 -1.87; Sn -0.73 3.18 0.00; O 1.80 0.80 3.06; H 3.61 0.99 -0.87; O 0.86 3.80 -1.27; O 3.10 -1.65 2.39; Sn 2.15 3.66 0.26; O 0.48 4.26 1.30; O 4.16 -1.25 -1.23; Sn 4.27 -1.36 0.78; O 3.40 2.80 1.53", "rates": {"25 °C": {"log10_prefactor_per_s": 15.0, "log10_rate_once_there_per_s": 4.8, "log10_rate_at_1_bar_per_s": -20.7, "its_range_over_the_methods": [-32.0, -18.1], "free_energy_of_reaction_eV": 1.37}, "400 °C": {"log10_prefactor_per_s": 14.0, "log10_rate_once_there_per_s": 9.5, "log10_rate_at_1_bar_per_s": -8.0, "its_range_over_the_methods": [-13.0, -6.8], "free_energy_of_reaction_eV": 2.19}, "900 °C": {"log10_prefactor_per_s": 13.7, "log10_rate_once_there_per_s": 11.1, "log10_rate_at_1_bar_per_s": -3.5, "its_range_over_the_methods": [-6.3, -2.8], "free_energy_of_reaction_eV": 3.25}}}}, {"cell": 3, "atoms_M_and_X": [72, 11], "chosen_for": "being typical", "outcome": "With the bond already open, the molecule falls apart. It was let go from a structure that the potential had relaxed with the molecule held together, which is no minimum, and which r²SCAN+rVV10 at 400 eV puts about 4.3 eV over the free gas. ", "over_the_free_gas_and_the_bare_film_eV": {"products": {"r²SCAN+rVV10": 3.43, "r²SCAN": 3.98, "rev-vdW-DF2": 3.85, "PBE0-D3(BJ)": 3.35}}, "r²SCAN+rVV10": {"zero-point_energies_to_add_eV": {"products": 0.13}, "bare_film": {"M's_neighbours_Å": "O 2.02, O 2.02, O 2.08, O 2.08, O 2.10, O 2.11", "X's_neighbours_Å": "Sn 2.06, Sn 2.09, Sn 2.11", "angles_at_X_from_M_degrees": [104, 104], "distances_Å": {"M–X": 2.11}, "Bader_charges": {"M": 2.57, "X": -1.29}, "gap_at_Γ_eV": {"r²SCAN+rVV10": 1.21, "PBE0-D3(BJ)": 3.02}}, "products": {"distances_Å": {"M–X": 3.28, "M–Y": 2.13, "Y–H": 1.6, "X–H": 0.99}, "Bader_charges": {"M": 2.55, "X": -1.28, "Y": -1.22, "H": 0.62}, "Y's_neighbours_Å": "C 1.45, Sn 2.13, Sn 2.22", "other_bonds_changed": {"made": {"O–Sn": 5, "Sn–O(Y)": 1}, "parted": {"O–Sn": 7}}, "gap_at_Γ_eV": {"r²SCAN+rVV10": 1.13, "PBE0-D3(BJ)": 2.93}}, "atoms_about_M_in_the_products_Å": "Sn(M) 0.00 0.00 0.00; O -1.98 0.22 -0.37; O 1.25 -0.75 -1.42; O -0.15 1.69 -1.14; O -0.47 -1.99 -0.16; O(Y) 1.78 0.71 0.93; O -0.80 0.32 2.00; H 0.94 -0.65 2.28; C 1.91 -0.42 1.82; H(H) 1.17 2.09 1.47; H 2.26 -1.25 1.21; O(X) 0.49 2.78 1.66; Sn 0.23 3.48 -0.24; H 2.61 -0.20 2.60; O 2.23 3.00 -0.61; Sn -0.07 1.62 3.48; Sn 3.61 1.84 0.37; O 2.07 1.58 3.80; O 4.40 0.99 2.06; O 3.83 3.44 1.60; O -0.21 5.40 0.40; O 0.08 3.39 4.26", "rates": {"25 °C": {"free_energy_of_reaction_eV": 4.14}, "400 °C": {"free_energy_of_reaction_eV": 4.91}, "900 °C": {"free_energy_of_reaction_eV": 5.88}}}, "doubts": ["Some of these results are doubtful; see the notes after them."], "notes_on_the_results": {"doubts": ["With the gas taken from the path's start, the film relaxes to a form 1.63 eV over its first, so energies over the bare film may be too high by as much."]}}, {"cell": 3, "atoms_M_and_X": [80, 46], "chosen_for": "being typical", "outcome": "With the bond already open, the molecule falls apart. It was let go from a structure that the potential had relaxed with the molecule held together, which is no minimum, and which r²SCAN+rVV10 at 400 eV puts about 4.6 eV over the free gas. ", "over_the_free_gas_and_the_bare_film_eV": {"products": {"r²SCAN+rVV10": 3.36, "r²SCAN": 3.94, "rev-vdW-DF2": 3.74, "PBE0-D3(BJ)": 3.33}}, "r²SCAN+rVV10": {"zero-point_energies_to_add_eV": {"products": 0.21}, "bare_film": {"M's_neighbours_Å": "O 1.92, O 2.03, O 2.04, O 2.11, O 2.23, O 2.28", "X's_neighbours_Å": "Sn 2.03, Sn 2.03, Sn 2.28", "angles_at_X_from_M_degrees": [100, 136], "distances_Å": {"M–X": 2.28}, "Bader_charges": {"M": 2.54, "X": -1.29}, "gap_at_Γ_eV": {"r²SCAN+rVV10": 1.21, "PBE0-D3(BJ)": 3.02}}, "products": {"distances_Å": {"M–X": 3.91, "M–Y": 2.27, "Y–H": 2.65, "X–H": 0.98}, "Bader_charges": {"M": 2.52, "X": -1.25, "Y": -1.24, "H": 0.63}, "Y's_neighbours_Å": "C 1.42, Sn 2.20, Sn 2.27, Sn 2.28", "other_bonds_changed": {"made": {"Sn–O(Y)": 2}}, "gap_at_Γ_eV": {"r²SCAN+rVV10": 1.21, "PBE0-D3(BJ)": 3.03}}, "atoms_about_M_in_the_products_Å": "Sn(M) 0.00 0.00 0.00; O 1.13 -1.53 0.31; O -0.79 1.87 -0.05; O -1.29 -0.31 -1.62; O -1.62 -1.07 0.84; O 1.79 1.10 0.51; O(Y) -0.01 0.80 2.12; H -2.02 1.06 1.71; Sn 0.72 2.69 1.29; C -1.32 1.22 2.50; H(H) 0.45 -1.51 3.35; Sn -1.98 -1.55 2.79; H -1.26 2.26 2.80; H -1.64 0.72 3.42; O(X) -0.23 -0.96 3.78; O 3.08 -1.47 2.68; Sn 0.77 0.84 4.26; O 0.62 2.78 3.41; O 2.65 1.15 3.45; O -0.85 -3.16 3.24; O 1.71 -0.71 5.24; O -0.94 1.10 5.40; O -2.59 -1.94 4.78; Sn -0.90 -3.05 5.32", "rates": {"25 °C": {"free_energy_of_reaction_eV": 4.17}, "400 °C": {"free_energy_of_reaction_eV": 4.99}, "900 °C": {"free_energy_of_reaction_eV": 6.06}}}}, {"cell": 3, "atoms_M_and_X": [80, 65], "chosen_for": "a low top", "outcome": "The path has one saddle. The barrier counts from another minimum of the molecule's, which lies 0.31 eV under the path's start. The molecule rests on another atom than M, and the barrier includes its move from there, where it may split more easily. With the rest of the film held, the reacting atoms have no unstable vibration at the top, so their softest stands in for it, and any rate is rougher. M and X stay bonded in the products.", "over_the_free_gas_and_the_bare_film_eV": {"before the top": {"r²SCAN+rVV10": 0.44, "r²SCAN": 1.0, "rev-vdW-DF2": 0.88, "PBE0-D3(BJ)": 0.45}, "top": {"r²SCAN+rVV10": 1.08, "r²SCAN": 1.66, "rev-vdW-DF2": 1.33, "PBE0-D3(BJ)": 1.22}, "products": {"r²SCAN+rVV10": 0.52, "r²SCAN": 1.1, "rev-vdW-DF2": 0.86, "PBE0-D3(BJ)": 0.63}}, "barrier_eV": {"r²SCAN+rVV10": 0.64, "r²SCAN": 0.66, "rev-vdW-DF2": 0.45, "PBE0-D3(BJ)": 0.77}, "r²SCAN+rVV10": {"zero-point_energies_to_add_eV": {"before the top": 0.11, "top": 0.11, "products": 0.15}, "bare_film": {"M's_neighbours_Å": "O 1.92, O 2.03, O 2.04, O 2.11, O 2.23, O 2.28", "X's_neighbours_Å": "Sn 1.92, Sn 1.96", "angles_at_X_from_M_degrees": [140], "distances_Å": {"M–X": 1.92}, "Bader_charges": {"M": 2.54, "X": -1.24}, "gap_at_Γ_eV": {"r²SCAN+rVV10": 1.21, "PBE0-D3(BJ)": 3.02}}, "before the top": {"distances_Å": {"M–X": 1.93, "M–Y": 4.15, "Y–H": 1.12, "X–H": 3.9}, "Bader_charges": {"M": 2.54, "X": -1.26, "Y": -1.2, "H": 0.66}, "Y's_neighbours_Å": "H 1.12, C 1.42, Sn 2.10", "other_bonds_changed": {"made": {"Sn–O(Y)": 1}}, "gap_at_Γ_eV": {"r²SCAN+rVV10": 1.15, "PBE0-D3(BJ)": 2.93}}, "top": {"distances_Å": {"M–X": 2.05, "M–Y": 2.41, "Y–H": 1.46, "X–H": 1.05}, "Bader_charges": {"M": 2.55, "X": -1.28, "Y": -1.2, "H": 0.65}, "other_bonds_changed": {"made": {"Sn–O(Y)": 1}}, "gap_at_Γ_eV": {"r²SCAN+rVV10": 1.01, "PBE0-D3(BJ)": 2.77}}, "products": {"distances_Å": {"M–X": 2.06, "M–Y": 2.09, "Y–H": 3.54, "X–H": 0.98}, "Bader_charges": {"M": 2.57, "X": -1.3, "Y": -1.19, "H": 0.66}, "Y's_neighbours_Å": "C 1.44, Sn 2.09, Sn 2.23", "other_bonds_changed": {"made": {"Sn–O(Y)": 1}, "parted": {"O–Sn(M)": 1}}, "gap_at_Γ_eV": {"r²SCAN+rVV10": 1.02, "PBE0-D3(BJ)": 2.78}}, "atoms_about_M_at_the_top_Å": "Sn(M) 0.00 0.00 0.00; O -0.78 1.88 0.14; O -1.55 -1.13 0.69; O(X) 1.29 -1.58 0.25; O 1.64 1.05 0.77; O -1.30 -0.12 -1.68; H(H) 1.75 -1.26 -0.63; O(Y) 1.47 -0.50 -1.85; O -0.20 -0.04 2.60; H 2.33 1.34 -1.63; C 2.53 0.41 -2.13; O 0.46 0.70 -3.69; Sn 1.32 -3.55 -0.28; O 0.85 -3.01 -2.23; H 3.44 -0.03 -1.75; Sn 1.02 -1.50 -3.70; H 2.70 0.53 -3.20; O 4.34 -0.26 0.03; O 3.58 -2.04 -1.83; O 3.26 -3.35 0.39", "rates": {"25 °C": {"log10_prefactor_per_s": 12.6, "log10_rate_once_there_per_s": 1.7, "log10_rate_at_1_bar_per_s": -17.5, "its_range_over_the_methods": [-27.3, -17.5], "free_energy_of_reaction_eV": 1.27}, "400 °C": {"log10_prefactor_per_s": 12.8, "log10_rate_once_there_per_s": 8.0, "log10_rate_at_1_bar_per_s": -6.6, "its_range_over_the_methods": [-11.0, -6.6], "free_energy_of_reaction_eV": 2.08}, "900 °C": {"log10_prefactor_per_s": 12.9, "log10_rate_once_there_per_s": 10.1, "log10_rate_at_1_bar_per_s": -2.8, "its_range_over_the_methods": [-5.3, -2.8], "free_energy_of_reaction_eV": 3.11}}}}, {"cell": 3, "atoms_M_and_X": [81, 69], "chosen_for": "low products", "outcome": "The path has one saddle. The barrier counts from another minimum of the molecule's, which lies 0.73 eV under the path's start. The molecule rests on another atom than M, and the barrier includes its move from there, where it may split more easily. The products' lowest form is 0.74 eV under the path's own end.", "over_the_free_gas_and_the_bare_film_eV": {"before the top": {"r²SCAN+rVV10": 0.44, "r²SCAN": 1.0, "rev-vdW-DF2": 0.88, "PBE0-D3(BJ)": 0.45}, "top": {"r²SCAN+rVV10": 1.58, "r²SCAN": 2.16, "rev-vdW-DF2": 1.92, "PBE0-D3(BJ)": 1.62}, "products": {"r²SCAN+rVV10": 0.19, "r²SCAN": 0.76, "rev-vdW-DF2": 0.65, "PBE0-D3(BJ)": 0.2}}, "barrier_eV": {"r²SCAN+rVV10": 1.13, "r²SCAN": 1.15, "rev-vdW-DF2": 1.04, "PBE0-D3(BJ)": 1.16}, "r²SCAN+rVV10": {"zero-point_energies_to_add_eV": {"before the top": 0.1, "top": 0.12, "products": 0.09}, "top's_imaginary_wavenumber_with_the_rest_of_the_film_held_per_cm": 606, "bare_film": {"M's_neighbours_Å": "O 1.99, O 2.08, O 2.09, O 2.10, O 2.13, O 2.16", "X's_neighbours_Å": "Sn 2.04, Sn 2.08, Sn 2.09", "angles_at_X_from_M_degrees": [106, 124], "distances_Å": {"M–X": 2.09}, "Bader_charges": {"M": 2.56, "X": -1.26}, "gap_at_Γ_eV": {"r²SCAN+rVV10": 1.21, "PBE0-D3(BJ)": 3.02}}, "before the top": {"distances_Å": {"M–X": 2.12, "M–Y": 3.85, "Y–H": 1.12, "X–H": 2.79}, "Bader_charges": {"M": 2.55, "X": -1.28, "Y": -1.2, "H": 0.66}, "Y's_neighbours_Å": "H 1.12, C 1.42, Sn 2.10", "other_bonds_changed": {"made": {"Sn–O(Y)": 1}}, "gap_at_Γ_eV": {"r²SCAN+rVV10": 1.15, "PBE0-D3(BJ)": 2.93}}, "top": {"distances_Å": {"M–X": 2.86, "M–Y": 2.18, "Y–H": 0.98, "X–H": 1.75}, "Bader_charges": {"M": 2.55, "X": -1.3, "Y": -1.21, "H": 0.66}, "gap_at_Γ_eV": {"r²SCAN+rVV10": 1.29, "PBE0-D3(BJ)": 3.12}}, "products": {"distances_Å": {"M–X": 3.42, "M–Y": 2.1, "Y–H": 3.08, "X–H": 1.09}, "Bader_charges": {"M": 2.55, "X": -1.31, "Y": -1.17, "H": 0.66}, "Y's_neighbours_Å": "C 1.47, Sn 2.10, Sn 2.24", "other_bonds_changed": {"made": {"O–Sn": 2, "Sn–O(Y)": 1}}, "gap_at_Γ_eV": {"r²SCAN+rVV10": 1.18, "PBE0-D3(BJ)": 2.96}}, "atoms_about_M_at_the_top_Å": "Sn(M) 0.00 0.00 0.00; O -1.42 1.21 -0.66; O 1.85 -0.91 0.03; O -0.87 0.45 1.83; O 1.21 1.68 -0.16; O(Y) -1.13 -1.55 -1.03; O 0.17 0.06 -2.20; H(H) -1.30 -2.33 -0.44; O(X) -1.22 -2.23 1.30; H -2.84 -0.41 -0.68; C -2.52 -1.24 -1.30; Sn -2.03 -1.16 2.72; H -2.56 -1.01 -2.36; O 1.13 -3.17 1.40; Sn 0.38 -1.45 -3.47; H -3.07 -2.13 -1.01; O -0.22 -1.28 3.66; Sn -0.64 -4.10 0.82; O -2.01 -3.91 -0.70; O -2.29 -3.01 3.76", "rates": {"25 °C": {"log10_prefactor_per_s": 12.7, "log10_rate_once_there_per_s": -6.4, "log10_rate_at_1_bar_per_s": -25.5, "its_range_over_the_methods": [-35.3, -25.5], "free_energy_of_reaction_eV": 0.86}, "400 °C": {"log10_prefactor_per_s": 13.3, "log10_rate_once_there_per_s": 4.8, "log10_rate_at_1_bar_per_s": -9.7, "its_range_over_the_methods": [-14.0, -9.7], "free_energy_of_reaction_eV": 1.66}, "900 °C": {"log10_prefactor_per_s": 13.5, "log10_rate_once_there_per_s": 8.7, "log10_rate_at_1_bar_per_s": -4.1, "its_range_over_the_methods": [-6.6, -4.1], "free_energy_of_reaction_eV": 2.68}}}, "doubts": ["Some of these results are doubtful; see the notes after them."], "notes_on_the_results": {"doubts": ["The path's stretches weren't all joined by saddles' own descents, so it may have a further hump."]}}], "run_times": ["r²SCAN+rVV10 relaxation of the film alone, in VASP, 3 runs (105 atoms): 371 to 529 s each on 16 vCPUs (AMD EPYC).", "a search for the reaction's paths with the learned potential PET-MAD and D3(BJ), 3 runs (111 atoms): 4,851 to 5,988 s each on 8 vCPUs (AMD EPYC, Intel Xeon).", "r²SCAN+rVV10 search for the saddle and its two sides, in VASP, with the learned potential PET-MAD choosing the steps, 7 runs (111 atoms): 1,168 to 28,949 s each on 16 vCPUs (AMD EPYC, Intel Xeon).", "r²SCAN+rVV10 relaxation of the products, in VASP, with the learned potential PET-MAD choosing the steps, 7 runs (111 atoms): 447 to 915 s each on 16 vCPUs (AMD EPYC, Intel Xeon).", "single points in r²SCAN+rVV10, then rev-vdW-DF2, then r²SCAN, then PBE0-D3(BJ), in VASP, 15 runs (6 to 111 atoms): 226 to 10,599 s each on 16 vCPUs (AMD EPYC, Intel Xeon).", "r²SCAN+rVV10 vibrations of the reacting atoms, by finite differences, in VASP, 18 runs (105 to 111 atoms): 1,170 to 8,402 s each on 16 vCPUs (AMD EPYC, Intel Xeon).", "r²SCAN+rVV10 single points with no spin, opposed spins and as a triplet, in VASP, 9 runs (111 atoms): 1,856 to 5,301 s each on 16 vCPUs (AMD EPYC, Intel Xeon).", "r²SCAN+rVV10 relaxation of the film once the gas is taken out, in VASP, with the learned potential PET-MAD choosing the steps, 6 runs (105 atoms): 865 to 1,659 s each on 16 vCPUs (AMD EPYC, Intel Xeon).", "r²SCAN+rVV10 relaxation and vibrations of the free gas, in VASP (6 atoms): 964 s on 16 vCPUs (AMD EPYC)."]}